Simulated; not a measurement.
{"formula": "Sr2FeO3F", "space_group": "P4/nmm", "property": "Bader charges", "method": {"name": "r²SCAN+U (U = 2.5 eV on Fe), with Bader's analysis of the density", "program": "our DFT code", "known_error": "In our tests on over 100 crystals, our DFT code's and VASP's mean charges of an element differed by 0.01 e in the median, and by about 0.3 e at most, in perchlorates, where our DFT code's match a calculation with all the electrons."}, "notes": ["Sites are numbered by element in the order of the structure's list, and are given only where an element's atoms differ by 0.05 e or more.", "A Bader charge is not an oxidation state: in a salt it's usually smaller, and in an alloy it also counts how the atoms share the space.", "Our own script averages the atoms' charges, and gives any maximum of the density on a bond between two like atoms of a non-metal or metalloid to those atoms.", "The remaining notes are on the crystal's structure and ground state.", "In our tests on oxides, the gap in r²SCAN with a U missed measured ones by 0.5 eV on average, and was about as often too wide as too narrow.", "r²SCAN+U can choose the wrong magnetic order, or give one to a crystal that really has none."], "structure": {"origin_choice": 2, "cell": {"a": 3.865, "c": 13.154}, "sites": [["Sr", "2c", 0.25, 0.25, 0.1045], ["Sr", "2c", 0.25, 0.25, 0.3771], ["Fe", "2c", 0.25, 0.25, 0.7719], ["O", "2c", 0.25, 0.25, 0.9174], ["O", "4f", 0.75, 0.25, 0.2544], ["F", "2c", 0.25, 0.25, 0.5658]], "relaxed_in": "r²SCAN+U (U = 2.5 eV on Fe)", "starting_structure": "a measured one from the Crystallography Open Database"}, "values": {"mean_charges_e": {"Sr": 1.62, "Fe": 1.81, "O": -1.39, "F": -0.88}, "charges_of_unlike_sites_e": {"Sr1": 1.59, "Sr2": 1.64}, "mean_basin_volumes_Å3": {"Sr": 16.5, "Fe": 7.8, "O": 13.7, "F": 16.3}}, "ground_state": {"method": "r²SCAN+U", "program": "our DFT code", "energy_above_hull_meV_per_atom": 3, "magnetic_order": "antiferromagnetic"}, "run_times": {"this_property": ["Our DFT code, r²SCAN+U single point with Bader charges (28 atoms, 100 k-points, spin-polarised): 27 s on 16 vCPUs (AMD EPYC)."]}}